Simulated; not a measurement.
{"formula": "CaZn2As2", "space_group": "P-3m1", "property": "point defect", "of": {"defect": "O on As's site"}, "method": {"name": "r²SCAN supercell at one k-point, searched from several starting structures in PBEsol, corrected for its size, and set against HSE06's band edges", "program": "VASP 6.6.1, with our DFT code for the band edges and the permittivity, and pydefect 0.10.1 for the correction", "known_error": "Twenty donors' levels were 0.15 eV from measured ones on average, but the seven deeper than 0.1 eV were 0.4 off and the worst 1.4; formation energies were 0.5 eV off for Schottky and Frenkel pairs, nearly all in halides, and a like calculation of neutral oxygen vacancies was 0.8 eV off."}, "notes": ["Charges from +1 to −1 were calculated, in a supercell of 50 atoms whose images lie 10.0 Å apart. There, at one mean-value k-point, away from Γ, VASP relaxed twelve defect structures with PBEsol, and then, with r²SCAN, the best at each charge that the defect held. A relaxation stops, often at its first step in the second functional, once it is predicted to gain under 4 meV more in the first or 8 meV in the second, and that gain is counted. One that runs out of steps may have up to 50 meV left. The size correction (after Kumagai and Oba) uses a static permittivity of 18 to 21 by axis.", "O₂ is taken as no richer than at 1000 K and 1 bar, and all else is at 0 K.", "Only the nearest neighbours are listed, so longer bonds may be left out."], "structure": {"cell": {"a": 4.146, "c": 6.99}, "sites": [["Ca", "1a", 0, 0, 0], ["Zn", "2d", "1/3", "2/3", 0.3691], ["As", "2d", "1/3", "2/3", 0.7404]], "relaxed_in": "r²SCAN", "starting_structure": "a measured one from the Crystallography Open Database"}, "values": {"host_band_gap_eV": 1.28, "stable_charges": [1, -1], "transition_levels": [{"charges": "+1/-1", "above_valence_band_eV": 0.56, "below_conduction_band_eV": 0.72}], "formation_energy_with_fermi_level_at_valence_band_top_eV": {"+1": 1.56, "0": 2.25, "-1": 2.69}, "formation_energy_with_fermi_level_in_mid_gap_eV": 2.04, "growth_for_these_energies": {"favours_the_defect": "most", "chemical_potentials_from_elements_at_0_K_eV": {"O": -3.51, "As": -0.55}, "in_equilibrium_with": ["elemental Zn", "solid Zn₃As₂ from the Materials Project", "solid CaO from the Materials Project"]}, "capture_of_a_carrier": {"charge_before": 0, "captures": "hole", "zero_phonon_line_eV": 0.69, "relaxation_energy_eV": 0.6, "mean_phonon_energy_meV": 16, "huang_rhys_factor": 38.1, "classical_barrier_to_nonradiative_capture_eV": 0.0, "emission_peak_if_radiative_eV": null, "emission_width_at_300_K_eV": null}}, "ground_state": {"method": "r²SCAN", "program": "our DFT code", "energy_above_hull_meV_per_atom": 0, "magnetic_order": "none"}, "notes_on_the_results": {"notes": ["Aligned by the mean electrostatic potential, HSE06's valence-band top lies 0.18 eV below r²SCAN's, and its conduction-band bottom 0.24 eV above r²SCAN's, whose gap is 0.87 eV with the supercell's settings. Unless it is said below, a deep level stays put while those edges move, so its depth changes by that edge's shift.", "The level (+1/−1) takes more than one electron at once (negative U), and there the charge 0 lies 0.13 eV higher.", "At a charge of +1, it has 1 Zn at 2.09 Å and 3 Ca at 2.32 Å, where As had 4 Zn at 2.51 to 2.60 Å and 3 Ca at 3.00 Å (of which 3 Zn are now 3.53 to 3.58 Å away), and lies 0.8 Å off the site, and one Ca atom has moved 0.8 Å towards the defect's site. At a charge of −1, it has 2 Zn at 2.01 to 2.04 Å and 2 Ca at 2.21 to 2.28 Å, where As had 4 Zn at 2.51 to 2.60 Å and 3 Ca at 3.00 Å (of which 1 Ca is now 3.72 Å away and 2 Zn are now 3.34 to 3.51 Å away), and lies 1.0 Å off the site, and one Zn atom has moved 1.5 Å towards the defect's site.", "At a charge of 0 the defect can capture a hole from the valence-band top, which frees 0.69 eV. The atoms then move, by 6.1 amu^½ Å in mass-weighted distance, and give 0.60 eV to phonons, so the emission peaks at 0.10 eV. Of that relaxation, 0.06 eV is the correction for the cell's size, mostly for the ions' polarisation beyond it. The motion and its forces are only those within the cell. By the forces that set off that motion, the phonons' mean energy is 16 meV, and so the Huang–Rhys factor is 38. That makes the band 0.23 eV wide at half its height in the cold, and 0.42 eV at 300 K. The two states' parabolas cross 0.00 eV up, which is the classical barrier to capture without light. Any error in HSE06's gap passes into these energies. This capture is at the level (+1/0), 0.69 eV above the valence-band top and 0.59 eV below the conduction-band bottom. That isn't among the levels above, since the state at a charge of 0 misses being stable by 0.13 eV where it comes nearest. In that state, with one unpaired electron and 57% of the atoms' spin on two Zn, one O and one As, it has 1 Zn at 2.07 Å and 3 Ca at 2.27 to 2.30 Å, where As had 4 Zn at 2.51 to 2.60 Å and 3 Ca at 3.00 Å (of which 3 Zn are now 3.32 to 3.53 Å away), and lies 1.0 Å off the site, and one Ca atom has moved 0.8 Å towards the defect's site. Stiff modes rule the phonons' mean energy, so the Huang–Rhys factor is a lower bound. By these energies so much of what the capture frees goes to phonons that it would hardly give light, so its peak and width are only for information. In our tests in GaN, this method's emission peaks were 0.15 to 0.9 eV too low.", "The remaining notes are on the crystal's structure and ground state.", "At its size, the gap in r²SCAN is typically 20 to 40% too narrow, by our tests, and can be under half the real one."]}, "run_times": {"this_property": ["Our DFT code, r²SCAN single point (5 atoms, 144 k-points): 6 s on 4 vCPUs (AMD EPYC).", "Our DFT code, HSE06 single point with band energies (5 atoms, 196 k-points, bands at 1 k-point): 22 s on 16 vCPUs (AMD EPYC).", "Our DFT code, r²SCAN single point with band energies (5 atoms, 240 k-points, bands at 4 k-points): 5 s on 4 vCPUs (AMD EPYC).", "Our DFT code, r²SCAN DFPT Γ-point phonons, permittivity and Born charges with their ground state (5 atoms, 243 k-points, 1,125-point k-mesh for the density and further k-points of its own for the field's response): 39 s on 16 vCPUs (AMD EPYC).", "pydefect, finite-size charge corrections, 13 runs: 2 to 4 s each on 4 vCPUs (AMD EPYC), summing to 32 s.", "Its runs, timed or not, include those on the perfect crystal, and any on an element, but not those behind its hull of competing phases."]}}